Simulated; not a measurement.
{"formula": "La2Cu2O2TeS", "space_group": "P4mm", "property": "large polarons", "method": {"name": "r²SCAN, by Fröhlich's model and Feynman's solution of it, from the band masses, the Born charges and the vibrations at Γ", "program": "dft", "known_error": "In our tests on six simple semiconductors and halides, the electrons' coupling lay within 20% of the value that follows from measurements in five (listed by Devreese, arXiv:cond-mat/0004497) and was half of it in CuCl (whose measured phonon we took from memory), and holes, edges of d or f bands and compounds of Pb, Bi or Po weren't tested."}, "notes": ["Spin–orbit coupling is left out. Where an edge is made of the levels of Te, other than s levels, it can change that carrier's mass severalfold, and the other values change with the mass.", "Masses are in electron masses, at the polar phonons' energy from each band edge, and α is the Fröhlich coupling. The model leaves out short-range forces, which can trap a carrier whatever its α.", "The remaining notes are on the crystal's structure and ground state.", "r²SCAN puts Cu's and Ag's filled d levels too high, so such a compound's gap is typically 0.6 to 1.1 eV too narrow, and can close.", "With spin–orbit coupling a gap in r²SCAN is usually too narrow, so it needn't be nearer the real one than the gap without."], "values": {"electron_frohlich_coupling": 1.51, "electron_polaron_binding_meV": 54, "electron_polaron_mass_m_e": 0.82, "hole_frohlich_coupling": 1.73, "hole_polaron_binding_meV": 62, "hole_polaron_mass_m_e": 1.0, "mean_longitudinal_polar_phonon_meV": 35}, "structure": {"cell": {"a": 4.075, "c": 9.011}, "sites": [["La", "1a", 0, 0, 0], ["La", "1b", 0.5, 0.5, 0.2725], ["Cu", "2c", 0.5, 0, 0.6798], ["O", "2c", 0.5, 0, 0.1371], ["Te", "1a", 0, 0, 0.488], ["S", "1b", 0.5, 0.5, 0.8194]], "relaxed_in": "r²SCAN", "starting_structure": "a calculated one from the Open Quantum Materials Database"}, "ground_state": {"method": "r²SCAN", "program": "dft", "energy_above_hull_meV_per_atom": 25, "magnetic_order": "none"}, "notes_on_the_results": {"notes": ["ε∞ is 7.35 and ε₀ is 20.9, and 1/ε∞ − 1/ε₀, as a mean over directions, is 0.0883. The longitudinal polar modes that screen most lie between 14 and 64 meV. One mean stands for them only roughly.", "Electrons, at Γ: the conductivity mass is 0.58, and α uses ⟨√m⟩² = 0.68. Summed over the polar modes, α is 1.51, and with a mean phonon of 35 meV the length √(ħ/2mω) is 12.6 Å. The polaron is bound by 54.5 meV, and its mass is 0.82. With the band's anisotropy, the coupling is taken to add to the polaron's mass as α = 1.78 would in a round band. By direction and band, the masses run from about 0.41 to 2.6 or more, so one mass stands for them only roughly.", "Holes, at Γ: the conductivity mass is 0.70, and α uses ⟨√m⟩² = 0.88, over 2 bands. Summed over the polar modes, α is 1.73, and with a mean phonon of 35 meV the length √(ħ/2mω) is 11.1 Å. The polaron is bound by 62.2 meV, and its mass is 1.0. With the band's anisotropy, the coupling is taken to add to the polaron's mass as α = 2.12 would in a round band. The bands' mixing, which is left out, would make the polaron heavier. By direction and band, the masses run from about 0.23 to 3.1 or more, so one mass stands for them only roughly."]}, "run_times": {"this_property": ["r²SCAN DFPT Γ-point phonons, permittivity and Born charges with their ground state (8 atoms, 100 k-points, 324-point k-mesh for the density and further k-points of its own for the field's response): 37 s on 16 vCPUs (AMD EPYC).", "r²SCAN single point with band energies (8 atoms, 64 k-points, bands at 49 k-points): 27 s on 4 vCPUs (Intel Xeon).", "Together these used 12 vCPU-minutes."]}}